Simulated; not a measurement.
{"formula": "CoRuGaAl", "space_group": "F-43m", "property": "magnetic ground state among collinear orders", "method": {"name": "r²SCAN", "program": "dft", "known_error": "On metals of V to Ni other than oxides and halides in our tests, it told rightly whether a magnet has a net moment or is an antiferromagnet in 82 of 96, made strong magnets' net moments 14% too large on average, and gave moments to 13 of 22 that have no magnetic order. Its competing phases and elements may have used any of our builds. Put on one zero, their energies agreed within 0.13 meV per atom in nine of ten, but about one magnetic run in fifty ended in another state."}, "notes": ["The moments are spins alone, and a site's is that within a sphere whose radius is about 0.4 of its atom's shortest bond.", "r²SCAN puts the magnetic metals Cr, Fe and Co too low in energy beside many of their compounds, so one that has been made can seem unstable, most of all where that element is among its competing phases.", "Plain r²SCAN's moments in the antiferromagnetic metals that we tested were about right where the measured ones are large, but 1 to 2 μB too high where those are about 2 μB or less. Plain r²SCAN also gives moments, small or large, to many metals that have no magnetic order."], "caution": "Some of these results are doubtful; see the notes after them.", "values": {"magnetic_order": "antiferromagnetic", "kind_of_order_is_decided_in_this_method": true, "net_moment_μB_per_formula_unit": 0.0, "site_moments_μB": {"Co": [0.75, -0.75]}, "list_of_orders": [{"order": "the ground state's order (spins opposed in half of the Co–Co pairs at 4.13 Å)", "energy_meV_per_magnetic_atom": -10.5}, {"order": "no moments", "energy_meV_per_magnetic_atom": 0}]}, "structure": {"cell": {"a": 5.854}, "sites": [["Co", "4a", 0, 0, 0], ["Ru", "4b", 0.5, 0.5, 0.5], ["Ga", "4c", 0.25, 0.25, 0.25], ["Al", "4d", 0.75, 0.75, 0.75]], "relaxed_in": "r²SCAN", "starting_structure": "a calculated one from the Alexandria database"}, "ground_state": {"method": "r²SCAN", "program": "dft", "energy_above_hull_meV_per_atom": 32}, "notes_on_the_results": {"notes": ["By their coarse meshes of k-points, the list's energies can be several meV off.", "Spins are opposed in half of the Co–Co pairs at 4.14 Å and in all at 5.85 Å. The spins form alternating (111) layers, 3.4 Å apart. Only some starts reach its moments, and DFT often gives such a metal moments that the real one lacks, so this one's may not be real.", "This is the lowest state found from six collinear starts. The list's distances and energies, per Co, are from rougher runs with fewer k-points, on the structure relaxed from parallel spins. With the two compared states relaxed and with the full k-points, this state lies 16.1 meV per Co below the state without moments."]}}